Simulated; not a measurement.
{"series": "Scattering at the faces of Rh (fcc), with one adsorbed O in the cell", "what_changes": "the face", "about": "These values are gathered from the members' own records, and the series may have further members that aren't given here. A pair of members is compared in the methods that have both. The methods disagree on it if two put it in opposite orders, each by more than any stated margin, and it's otherwise too close to tell if one is within that margin. Signs are counted likewise. A percentage is null where the mean size is within the margin. Agreement between methods doesn't show that they're right.", "quantities": [{"quantity": "the defect's cross-section, in Å²", "methods_and_checks": ["Plane-wave PAW DFT in the DFT code gave the probabilities with which the face reflects each Bloch state at the Fermi level of a half-infinite crystal into each other one. Boltzmann's equation then gave what that costs a current along the face, with the crystal's own band velocities and one mean free path for all states. Nothing is fitted. Structures were relaxed in r²SCAN (with rVV10 under a sheet), in cells about 1 nm wide, but for steps and ordered layers. A learned potential first relaxed any defects and roughness, and annealed or melted any cover that was laid at random, which may have ordered. All methods share those structures. Faces and their endings were chosen by their geometry, and not by their energies. drift_lost is 0 for a face that keeps every electron's velocity along it, and 1 for a diffuse one, and it passes 1 where electrons are turned back. One minus it is the specularity that gives a thick film the same resistivity under Fuchs' boundary condition on this crystal's own Fermi surface. That isn't the one that the free-electron formula would fit, nor the share that keeps its wavevector. The added resistivity times the thickness is for one such face on a film that is much thicker than the mean free path, and doesn't depend on that path. Both are means over the current's directions in the face, unless one is named. A point defect's cross-section is the rise in drift_lost over the flat bare face's, times the area for each defect. The atoms are frozen. Left out are roughness on scales beyond the cell, any conduction by surface states or by a covering layer itself, collisions while an electron lingers at the face, and a thin film's own quantised bands. This method missed its lab check. The main method differed from 14 measured rises in resistivity of thin single-crystal films, of 6 elemental metals, by a factor of 1.8 on average (all too low), with a guessed roughness or cover and the other face diffuse. In the one magnet it was over fourfold too low. It differed from 12 measured effects of covering or roughening a face by a factor of 2.0 on average, and on differences between one metal's covers did hardly better than predicting none. Nearly all of those measurements are from one laboratory. No compound has a firm check. Earlier calculations of scattering at faces missed too. For adsorbates in eight small cells, a cutoff of 570 eV, a thicker slab and a denser self-consistent mesh each moved drift_lost by at most 1.5%, four times the summed k-points by at most 3% (but one bare face's by 7%), and a deeper and finer relaxation by at most 6%. Cells 1.5 times as wide moved it by at most 3% for four rough faces and by +13% for an oxidised one, and raised four lone adsorbates' cross-sections by 0 to 23%. A smearing of 0.2 eV can itself change a face's reflections. Quantum wave packets, in tight-binding models fitted to DFT, were run on wide unrelaxed films 4 to 10 nm thick, with a lifetime of 15 fs. Their rise over the bulk's resistivity was the following multiple of this model's for the same finite film: 1.07 to 1.4 for rough Cu(111) and Cu(100), 1.4 to 1.6 for rough Rh(111), 1.6 to 2.4 for rough Mo(100), 0.8 to 0.9 for flat Cu(111), 1.2 to 1.3 for flat Rh(111), and 1.6 to 1.9 for flat Mo(100). On flat Cu(100) they gave a rise of 2 to 4%, where this model gives under 0.5%."], "members": [{"member": "Rh(111)", "note": "It has one in each 100 Å².", "r²SCAN": 15.0, "PBEsol": 15.2, "LAK": 14.8}, {"member": "Rh(100)", "note": "It has one in each 116 Å².", "r²SCAN": 19.7, "PBEsol": 20.2, "LAK": 18.9}, {"member": "Rh(110)", "note": "It has one in each 123 Å².", "r²SCAN": 10.9, "PBEsol": 12.1, "LAK": 10.6}], "agreement": {"margin": 1.5, "all methods": {"on_each_member's_sign": {"agree": 3, "disagree": 0}, "on_each_pair's_order": {"agree": 3, "disagree": 0}}, "PBEsol against r²SCAN": {"on_each_member's_sign": {"agree": 3, "disagree": 0}, "on_each_pair's_order": {"agree": 3, "disagree": 0}, "mean_difference": 0.633, "mean_absolute_difference_as_percent_of_the_mean_size": 4.2, "mean_absolute_difference_in_changes_between_members_as_percent_of_their_mean_size": 11.4}, "LAK against r²SCAN": {"on_each_member's_sign": {"agree": 3, "disagree": 0}, "on_each_pair's_order": {"agree": 3, "disagree": 0}, "mean_difference": -0.433, "mean_absolute_difference_as_percent_of_the_mean_size": 2.9, "mean_absolute_difference_in_changes_between_members_as_percent_of_their_mean_size": 6.8}}}, {"quantity": "the rise in resistivity times thickness for one defect on each nm², in µΩ cm nm", "methods_and_checks": ["Plane-wave PAW DFT in the DFT code gave the probabilities with which the face reflects each Bloch state at the Fermi level of a half-infinite crystal into each other one. Boltzmann's equation then gave what that costs a current along the face, with the crystal's own band velocities and one mean free path for all states. Nothing is fitted. Structures were relaxed in r²SCAN (with rVV10 under a sheet), in cells about 1 nm wide, but for steps and ordered layers. A learned potential first relaxed any defects and roughness, and annealed or melted any cover that was laid at random, which may have ordered. All methods share those structures. Faces and their endings were chosen by their geometry, and not by their energies. drift_lost is 0 for a face that keeps every electron's velocity along it, and 1 for a diffuse one, and it passes 1 where electrons are turned back. One minus it is the specularity that gives a thick film the same resistivity under Fuchs' boundary condition on this crystal's own Fermi surface. That isn't the one that the free-electron formula would fit, nor the share that keeps its wavevector. The added resistivity times the thickness is for one such face on a film that is much thicker than the mean free path, and doesn't depend on that path. Both are means over the current's directions in the face, unless one is named. A point defect's cross-section is the rise in drift_lost over the flat bare face's, times the area for each defect. The atoms are frozen. Left out are roughness on scales beyond the cell, any conduction by surface states or by a covering layer itself, collisions while an electron lingers at the face, and a thin film's own quantised bands. This method missed its lab check. The main method differed from 14 measured rises in resistivity of thin single-crystal films, of 6 elemental metals, by a factor of 1.8 on average (all too low), with a guessed roughness or cover and the other face diffuse. In the one magnet it was over fourfold too low. It differed from 12 measured effects of covering or roughening a face by a factor of 2.0 on average, and on differences between one metal's covers did hardly better than predicting none. Nearly all of those measurements are from one laboratory. No compound has a firm check. Earlier calculations of scattering at faces missed too. For adsorbates in eight small cells, a cutoff of 570 eV, a thicker slab and a denser self-consistent mesh each moved drift_lost by at most 1.5%, four times the summed k-points by at most 3% (but one bare face's by 7%), and a deeper and finer relaxation by at most 6%. Cells 1.5 times as wide moved it by at most 3% for four rough faces and by +13% for an oxidised one, and raised four lone adsorbates' cross-sections by 0 to 23%. A smearing of 0.2 eV can itself change a face's reflections. Quantum wave packets, in tight-binding models fitted to DFT, were run on wide unrelaxed films 4 to 10 nm thick, with a lifetime of 15 fs. Their rise over the bulk's resistivity was the following multiple of this model's for the same finite film: 1.07 to 1.4 for rough Cu(111) and Cu(100), 1.4 to 1.6 for rough Rh(111), 1.6 to 2.4 for rough Mo(100), 0.8 to 0.9 for flat Cu(111), 1.2 to 1.3 for flat Rh(111), and 1.6 to 1.9 for flat Mo(100). On flat Cu(100) they gave a rise of 2 to 4%, where this model gives under 0.5%."], "members": [{"member": "Rh(111)", "note": "It has one in each 100 Å².", "r²SCAN": 0.78, "PBEsol": 0.79, "LAK": 0.77}, {"member": "Rh(100)", "note": "It has one in each 116 Å².", "r²SCAN": 1.31, "PBEsol": 1.35, "LAK": 1.25}, {"member": "Rh(110)", "note": "It has one in each 123 Å².", "r²SCAN": 0.65, "PBEsol": 0.72, "LAK": 0.63}], "agreement": {"margin": 0.2, "all methods": {"on_each_member's_sign": {"agree": 3, "disagree": 0}, "on_each_pair's_order": {"agree": 2, "disagree": 0, "too_close_to_tell": 1}}, "PBEsol against r²SCAN": {"on_each_member's_sign": {"agree": 3, "disagree": 0}, "on_each_pair's_order": {"agree": 2, "disagree": 0, "too_close_to_tell": 1}, "mean_difference": 0.04, "mean_absolute_difference_as_percent_of_the_mean_size": 4.4, "mean_absolute_difference_in_changes_between_members_as_percent_of_their_mean_size": 9.1}, "LAK against r²SCAN": {"on_each_member's_sign": {"agree": 3, "disagree": 0}, "on_each_pair's_order": {"agree": 2, "disagree": 0, "too_close_to_tell": 1}, "mean_difference": -0.03, "mean_absolute_difference_as_percent_of_the_mean_size": 3.3, "mean_absolute_difference_in_changes_between_members_as_percent_of_their_mean_size": 7.6}}}]}